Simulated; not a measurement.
{"material": "amorphous SiO₂/largely crystalline HfO₂ with an oxide layer of 75% Sc and 25% V", "family": "dipole layers between amorphous silica and largely crystalline hafnia", "design": {"dopant": "V", "codopant": "Sc", "share": 75}, "added_cations_1e14_per_cm2": {"Sc": 5.44, "V": 1.81}, "method": "Learned potentials made this structure. NEP89 quenched the two films, and PET-MAD relaxed them, and then, with every mass set to 25 u, melted the middle of the stack at 5000 K, held it at 3200 K for 4.5 ps, cooled it to 1400 K in 9 ps and then to 100 K, and relaxed it. r²SCAN at 500 eV (PAW, Γ point, dipole correction) then relaxed it for up to 12 steps, towards 0.12 eV/Å. Atoms tagged 0 stayed where the potentials put them, and those tagged 2 moved as one body. The undoped stacks' and crystalline oxides' values were calculated beforehand in the DFT code, with the same PAW files. A threshold shift is the vacuum step of a blank, which is the same stack with a layer of HfO₂, less this stack's.", "check_against_measurements": "This method missed its check: for six elements, differences between mean shifts were 0.32 V off, where 0.25 was allowed and predicting no change gives 0.44. That supports a large change's direction, and not its size. The other quantities are unchecked. Measured with Sc alone, in other stacks: −0.05 V for a whole film of its oxide, with fixed charge taken out (Adachi et al., ECS Transactions 11(4), 157, 2007). No measured shift was compared for V.", "limits": "There is no silicon channel, gate metal or fixed charge, and the layer was put at the interface by hand. The potentials have no explicit long-range electrostatics. PET-MAD's energies favour large dipoles more than r²SCAN's do, so it probably exaggerates differences between layers. The slab's free faces can set its gap. The melt's height is fixed by an assumed volume for each oxide, which the added thickness mostly repeats.", "note": "This is one small glass. Its step scatters from glass to glass by 0.6 to 1.2 V, depending on the layer, so only the mean of many is a prediction. A state's shares are as the DFT code divides it among the atoms, and another division would give other shares.", "zero_of_the_shifts": "The blank only adds HfO₂ to HfO₂, which should shift nothing, yet its vacuum step lies 0.26 ± 0.05 V from that of the stack with no layer, for an unknown cause. So the zero of these shifts is unsure by about that much, and those from the blank were mostly more negative than the measured ones. This layer's mean shift is negative from the blank and positive from the stack with no layer, so the calculation doesn't show which way it moves a threshold.", "threshold_shift_of_all_cells_V": {"mean": -0.195, "standard_error": 0.083, "cells": 126, "mean_from_the_stack_with_no_layer": 0.074}, "r2SCAN": {"vacuum_step_hafnia_less_silica_eV": -1.267, "slab_gap_eV": 2.681, "highest_filled_state_shares": {"O": 0.95, "Si": 0.0, "Hf": 0.05, "Sc": 0.0, "V": 0.0}, "lowest_empty_state_shares": {"O": 0.27, "Si": 0.0, "Hf": 0.04, "Sc": 0.02, "V": 0.68}, "threshold_shift_V": 0.269, "largest_force_left_eV_per_angstrom": 0.096, "dopants": {"Sc": {"effective_coordination_number": 4.74, "oxygen_bond_angstrom": 2.065, "share_of_its_oxygens_on_Si": 0.44, "share_of_its_oxygens_on_Hf": 0.7}, "V": {"effective_coordination_number": 3.83, "oxygen_bond_angstrom": 1.701, "share_of_its_oxygens_on_Si": 0.0, "share_of_its_oxygens_on_Hf": 0.62}}, "Si_O_Si_bridges": 39, "oxygens_on_one_Si": 18, "O_O_bonds": 0}, "structure_from_the_learned_potentials": {"cell_angstrom": [10.5, 10.5, 29.0], "elements": "O O Si Si Si Si O Si O O O Si O O O O O O O O Si Si Si Si O O O O O O O Si O O O O O O Si O Si O O O Si Si Si Si O O Si Si Si O O O Si O O O O O O Si Si Si O O O O O O Hf O O O Hf O Hf O O Hf Hf O Hf O O O O Hf O Hf Hf O O O O O O O O O O O O O O O O Hf O O Hf Hf O Hf O O O O Hf Hf Hf O Hf Hf Hf Hf O O O O O O Hf O O O O Hf Hf O O Hf Sc Sc Sc V O V O O O Sc O O O Sc O O Sc O O O O O", "tags": "0100001111100111010100100100001000100110110110111110111110110001001100001121112222212221222111221122212121111112122221121212122112112221121121211111111111111111111111", "positions_angstrom": [[1.488, 1.186, 6.922], [3.487, 1.536, 9.81], [5.208, 3.607, 6.266], [2.001, 6.512, 8.487], [0.108, 1.765, 7.617], [2.524, 10.424, 6.696], [9.006, 2.996, 11.154], [0.616, 0.408, 16.003], [1.344, 2.844, 10.94], [2.598, 1.133, 12.368], [8.421, 2.158, 14.093], [10.142, 4.735, 7.916], [2.964, 9.984, 8.215], [9.295, 8.17, 10.405], [4.559, 9.792, 10.378], [7.811, 9.61, 13.332], [0.076, 7.246, 5.123], [9.213, 7.484, 13.044], [6.92, 10.474, 6.135], [5.351, 5.258, 14.832], [5.449, 0.636, 6.469], [6.545, 5.991, 6.408], [4.246, 4.926, 11.539], [3.738, 6.014, 6.131], [5.057, 3.62, 7.883], [6.766, 4.01, 9.971], [7.717, 6.801, 5.652], [5.443, 2.107, 5.789], [2.614, 6.814, 5.299], [1.752, 9.341, 5.764], [2.315, 7.196, 9.891], [5.653, 4.68, 8.946], [9.348, 0.839, 7.107], [1.266, 7.563, 7.491], [6.731, 8.119, 10.46], [9.539, 5.99, 7.096], [3.376, 6.123, 7.716], [2.132, 8.362, 12.275], [8.291, 4.309, 10.405], [9.103, 8.836, 6.238], [5.311, 0.659, 13.996], [10.47, 1.642, 9.224], [10.342, 3.314, 7.136], [1.21, 1.919, 16.048], [6.385, 5.659, 13.676], [9.23, 7.217, 6.052], [2.837, 2.198, 11.135], [8.055, 8.126, 14.001], [4.476, 5.142, 9.95], [9.112, 4.401, 9.057], [10.41, 2.102, 10.774], [4.172, 0.146, 9.094], [1.988, 6.975, 11.456], [1.542, 10.105, 14.924], [8.505, 5.682, 11.222], [0.475, 6.422, 11.526], [9.453, 6.975, 11.528], [7.96, 9.428, 8.332], [10.142, 0.9, 11.817], [7.674, 10.408, 10.764], [6.523, 4.466, 5.84], [3.907, 4.44, 5.703], [3.986, 0.092, 5.949], [7.952, 9.006, 9.902], [1.427, 7.761, 5.874], [8.323, 10.082, 6.905], [3.744, 3.386, 11.812], [3.048, 5.898, 12.05], [5.176, 6.732, 5.941], [1.083, 5.178, 8.527], [6.45, 5.825, 8.059], [5.37, 0.556, 8.088], [7.926, 1.554, 16.04], [5.786, 7.634, 19.083], [7.54, 4.202, 22.055], [4.061, 1.488, 14.676], [8.253, 0.853, 12.512], [9.448, 5.57, 20.047], [7.54, 7.983, 23.434], [0.545, 6.736, 21.853], [4.04, 4.208, 22.065], [5.791, 5.319, 22.338], [4.038, 7.986, 23.44], [2.175, 6.534, 15.752], [5.79, 0.075, 22.347], [0.54, 4.207, 22.064], [9.29, 1.437, 23.827], [5.876, 5.304, 20.204], [2.289, 1.442, 23.834], [4.04, 2.738, 23.458], [5.79, 1.439, 23.824], [0.559, 6.906, 19.634], [7.565, 6.632, 19.617], [3.17, 1.397, 17.785], [2.29, 9.134, 23.871], [2.29, 3.887, 23.877], [3.046, 3.203, 19.561], [8.399, 8.214, 15.56], [9.286, 3.882, 23.876], [0.543, 9.461, 22.054], [4.032, 1.489, 21.871], [3.321, 7.836, 18.529], [2.288, 6.692, 23.818], [7.956, 2.939, 19.278], [7.538, 1.484, 21.869], [6.41, 2.832, 16.558], [10.043, 5.714, 15.444], [7.771, 5.283, 18.11], [7.804, 4.901, 13.81], [9.376, 3.964, 14.542], [7.908, 0.363, 17.739], [4.028, 6.737, 21.854], [7.389, 1.043, 19.608], [0.542, 7.984, 23.439], [5.792, 9.13, 23.866], [2.29, 0.08, 22.352], [7.54, 9.457, 22.048], [4.924, 7.617, 16.368], [6.121, 1.076, 12.657], [4.038, 9.461, 22.054], [2.621, 9.918, 13.301], [0.54, 2.737, 23.459], [3.967, 1.447, 19.756], [9.291, 6.687, 23.806], [0.549, 0.27, 19.46], [9.29, 5.318, 22.338], [2.29, 5.324, 22.343], [4.133, 6.287, 19.648], [5.708, 0.207, 20.296], [5.793, 3.884, 23.877], [0.656, 3.583, 13.847], [2.372, 0.276, 20.234], [5.788, 6.69, 23.805], [0.542, 1.489, 21.872], [7.54, 2.735, 23.455], [2.221, 5.874, 20.136], [9.198, 0.269, 20.21], [9.289, 9.128, 23.864], [0.308, 2.395, 18.728], [9.396, 3.948, 18.425], [9.292, 0.074, 22.347], [4.616, 9.72, 13.495], [7.538, 6.731, 21.85], [2.064, 3.067, 17.847], [5.932, 9.419, 11.668], [2.284, 2.794, 14.556], [6.198, 3.982, 18.283], [0.734, 6.163, 16.515], [4.501, 5.173, 17.994], [4.786, 8.418, 17.803], [8.545, 8.09, 18.857], [0.785, 4.924, 17.848], [0.678, 8.774, 19.691], [4.02, 5.691, 16.103], [9.122, 3.262, 16.488], [4.98, 10.067, 17.599], [2.943, 3.853, 16.113], [9.092, 9.055, 17.187], [6.292, 0.518, 15.291], [5.592, 2.118, 18.751], [4.906, 1.43, 16.724], [0.52, 10.24, 17.5], [9.548, 0.272, 15.626], [5.62, 5.264, 12.289], [6.68, 7.291, 13.648], [0.195, 7.452, 17.479]]}, "structure_after_r2SCAN": {"cell_angstrom": [10.5, 10.5, 29.0], "elements": "O O Si Si Si Si O Si O O O Si O O O O O O O O Si Si Si Si O O O O O O O Si O O O O O O Si O Si O O O Si Si Si Si O O Si Si Si O O O Si O O O O O O Si Si Si O O O O O O Hf O O O Hf O Hf O O Hf Hf O Hf O O O O Hf O Hf Hf O O O O O O O O O O O O O O O O Hf O O Hf Hf O Hf O O O O Hf Hf Hf O Hf Hf Hf Hf O O O O O O Hf O O O O Hf Hf O O Hf Sc Sc Sc V O V O O O Sc O O O Sc O O Sc O O O O O", "tags": "0100001111100111010100100100001000100110110110111110111110110001001100001121112222212221222111221122212121111112122221121212122112112221121121211111111111111111111111", "positions_angstrom": [[1.488, 1.186, 6.922], [3.497, 1.534, 9.801], [5.208, 3.607, 6.266], [2.001, 6.512, 8.487], [0.108, 1.765, 7.617], [2.524, 10.424, 6.696], [9.019, 2.986, 11.129], [0.667, 0.332, 15.891], [1.35, 2.837, 10.914], [2.602, 1.115, 12.349], [8.427, 2.101, 14.01], [10.142, 4.735, 7.916], [2.964, 9.984, 8.215], [9.332, 8.125, 10.353], [4.559, 9.775, 10.368], [7.797, 9.536, 13.268], [0.076, 7.246, 5.123], [9.253, 7.461, 12.987], [6.92, 10.474, 6.135], [5.458, 5.176, 14.83], [5.449, 0.636, 6.469], [6.545, 5.991, 6.408], [4.246, 4.892, 11.532], [3.738, 6.014, 6.131], [5.057, 3.62, 7.883], [6.758, 3.986, 9.96], [7.717, 6.801, 5.652], [5.443, 2.107, 5.789], [2.614, 6.814, 5.299], [1.752, 9.341, 5.764], [2.334, 7.185, 9.889], [5.653, 4.68, 8.946], [9.348, 0.839, 7.107], [1.266, 7.563, 7.491], [6.765, 8.063, 10.423], [9.539, 5.99, 7.096], [3.376, 6.123, 7.716], [2.11, 8.316, 12.25], [8.285, 4.288, 10.384], [9.103, 8.836, 6.238], [5.356, 0.579, 13.929], [10.475, 1.627, 9.217], [10.342, 3.314, 7.136], [1.263, 1.837, 15.94], [6.436, 5.587, 13.635], [9.23, 7.217, 6.052], [2.831, 2.183, 11.118], [8.072, 8.062, 13.937], [4.467, 5.127, 9.948], [9.097, 4.389, 9.034], [10.416, 2.094, 10.76], [4.172, 0.146, 9.094], [1.987, 6.925, 11.442], [1.616, 10.013, 14.847], [8.495, 5.669, 11.18], [0.485, 6.349, 11.484], [9.473, 6.933, 11.479], [7.96, 9.428, 8.332], [10.163, 0.871, 11.78], [7.7, 10.349, 10.732], [6.523, 4.466, 5.84], [3.907, 4.44, 5.703], [3.986, 0.092, 5.949], [7.983, 8.957, 9.874], [1.427, 7.761, 5.874], [8.323, 10.082, 6.905], [3.736, 3.36, 11.813], [3.059, 5.872, 12.052], [5.176, 6.732, 5.941], [1.083, 5.178, 8.527], [6.45, 5.825, 8.059], [5.37, 0.556, 8.088], [7.997, 1.464, 15.939], [5.793, 7.452, 18.945], [7.639, 4.027, 21.906], [4.112, 1.4, 14.609], [8.279, 0.777, 12.471], [9.538, 5.46, 19.888], [7.64, 7.808, 23.285], [0.645, 6.561, 21.704], [4.14, 4.033, 21.916], [5.89, 5.144, 22.19], [4.138, 7.811, 23.291], [2.216, 6.521, 15.645], [5.89, -0.1, 22.198], [0.64, 4.032, 21.916], [9.389, 1.262, 23.678], [5.972, 5.132, 20.054], [2.389, 1.267, 23.685], [4.139, 2.563, 23.309], [5.89, 1.264, 23.676], [0.685, 6.742, 19.498], [7.627, 6.5, 19.473], [3.234, 1.32, 17.623], [2.39, 8.959, 23.722], [2.39, 3.712, 23.729], [3.14, 3.033, 19.456], [8.42, 8.127, 15.489], [9.386, 3.707, 23.727], [0.642, 9.286, 21.906], [4.132, 1.314, 21.722], [3.294, 7.6, 18.425], [2.388, 6.517, 23.669], [8.05, 2.813, 19.138], [7.638, 1.309, 21.72], [6.463, 2.715, 16.436], [10.106, 5.626, 15.308], [7.842, 5.166, 17.967], [7.858, 4.839, 13.707], [9.42, 3.882, 14.437], [7.97, 0.252, 17.606], [4.128, 6.562, 21.705], [7.482, 0.912, 19.485], [0.642, 7.809, 23.29], [5.892, 8.955, 23.717], [2.39, -0.095, 22.203], [7.64, 9.282, 21.899], [4.902, 7.566, 16.264], [6.151, 1.013, 12.591], [4.138, 9.286, 21.906], [2.675, 9.864, 13.229], [0.64, 2.562, 23.31], [4.054, 1.266, 19.603], [9.391, 6.512, 23.657], [0.637, 0.128, 19.346], [9.39, 5.143, 22.189], [2.389, 5.149, 22.194], [4.203, 6.078, 19.522], [5.814, 0.044, 20.155], [5.893, 3.709, 23.728], [0.68, 3.475, 13.723], [2.474, 0.088, 20.084], [5.888, 6.515, 23.656], [0.641, 1.314, 21.723], [7.64, 2.56, 23.306], [2.304, 5.661, 20.026], [9.285, 0.126, 20.071], [9.388, 8.952, 23.715], [0.403, 2.306, 18.611], [9.476, 3.838, 18.308], [9.391, -0.101, 22.199], [4.658, 9.642, 13.429], [7.638, 6.556, 21.702], [2.147, 2.986, 17.743], [5.959, 9.357, 11.627], [2.317, 2.71, 14.436], [6.281, 3.849, 18.143], [0.783, 6.095, 16.388], [4.543, 4.986, 17.858], [4.748, 8.278, 17.738], [8.497, 8.011, 18.721], [0.866, 4.867, 17.732], [0.696, 8.623, 19.533], [4.039, 5.598, 16.003], [9.191, 3.16, 16.374], [4.918, 9.946, 17.626], [2.925, 3.822, 15.966], [9.142, 8.956, 17.103], [6.341, 0.395, 15.214], [5.686, 1.979, 18.639], [4.99, 1.288, 16.639], [0.554, 10.16, 17.38], [9.616, 0.2, 15.457], [5.621, 5.201, 12.278], [6.709, 7.216, 13.584], [0.197, 7.354, 17.358]]}, "run_times": ["melt and quench of 2 cells with the learned potential PET-MAD, 64 runs (166 atoms): 2,687 to 6,491 s each on 4 vCPUs (AMD EPYC, Intel Xeon).", "r²SCAN relaxation, 128 runs (166 atoms): 112 to 1,077 s each on 16 vCPUs (AMD EPYC, Intel Xeon).", "HSE06 single point, 4 runs (166 atoms): 555 to 1,062 s each on 16 vCPUs (AMD EPYC, Intel Xeon)."]}